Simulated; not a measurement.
{"formula": "Fe2RhPt", "space_group": "Pmmm", "property": "magnetic ground state among collinear orders", "method": {"name": "r²SCAN", "program": "dft", "known_error": "On metals of V to Ni other than oxides and halides in our tests, it told rightly whether a magnet has a net moment or is an antiferromagnet in 82 of 96, made strong magnets' net moments 14% too large on average, and gave moments to 13 of 22 that have no magnetic order. Its competing phases and elements may have used any of our builds. Put on one zero, their energies agreed within 0.13 meV per atom in nine of ten, but about one magnetic run in fifty ended in another state."}, "notes": ["The moments are spins alone, and a site's is that within a sphere whose radius is about 0.4 of its atom's shortest bond.", "The values with spin–orbit coupling rest on a further run, with no atom moved and the spins started along c. All the others leave it out.", "r²SCAN puts the magnetic metals Cr, Fe and Co too low in energy beside many of their compounds, so one that has been made can seem unstable, most of all where that element is among its competing phases.", "Plain r²SCAN's moments in the antiferromagnetic metals that we tested were about right where the measured ones are large, but 1 to 2 μB too high where those are about 2 μB or less. Plain r²SCAN also gives moments, small or large, to many metals that have no magnetic order."], "caution": "Some of these results are doubtful; see the notes after them.", "structure": {"cell": {"a": 2.793, "b": 3.463, "c": 5.595}, "sites": [["Fe", "2q", 0, 0, 0.2426], ["Rh", "1f", 0.5, 0.5, 0], ["Pt", "1h", 0.5, 0.5, 0.5]], "relaxed_in": "r²SCAN", "starting_structure": "a calculated one from the Alexandria database"}, "values": {"magnetic_order": "antiferromagnetic", "kind_of_order_is_decided_in_this_method": true, "net_moment_μB_per_formula_unit": 0.0, "site_moments_μB": {"Fe": [3.34, -3.34]}, "with_spin_orbit": {"sizes_of_spin_moments_μB": {"Fe": 3.33}}, "without_it_on_the_same_k_points": {"sizes_of_spin_moments_μB": {"Fe": 3.34}}, "list_of_orders": [{"order": "the ground state's order (spins opposed in all of the Fe–Fe pairs at 2.75 Å, all at 2.82 Å, all at 2.91 Å and all at 3.44 Å)", "energy_meV_per_magnetic_atom": -35}, {"order": "spins opposed in none of the Fe–Fe pairs at 2.75 Å, all at 2.82 Å, none at 2.91 Å and none at 3.44 Å", "energy_meV_per_magnetic_atom": -5.0}, {"order": "spins opposed in all of the Fe–Fe pairs at 2.75 Å, none at 2.82 Å, all at 2.91 Å and none at 3.44 Å", "energy_meV_per_magnetic_atom": -1.0}, {"order": "parallel spins", "energy_meV_per_magnetic_atom": 0}]}, "ground_state": {"method": "r²SCAN", "program": "dft", "energy_above_hull_meV_per_atom": 23}, "notes_on_the_results": {"notes": ["By their coarse meshes of k-points, the list's energies can be several meV off.", "Spins are opposed in all of the Fe–Fe pairs at 2.71 Å and in all at 2.79 Å. The spins form alternating (112) layers, 1.7 Å apart.", "This is the lowest state found from 18 collinear starts. The list's distances and energies, per Fe, are from rougher runs with fewer k-points, on the structure relaxed from parallel spins. With the two compared states relaxed and with the full k-points, this state lies 41 meV per Fe below parallel spins. The list leaves out further states, from +37 up."]}}